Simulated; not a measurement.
{"formula": "Li4TlBiO6", "space_group": "C2", "property": "effective masses", "method": {"name": "r²SCAN without spin–orbit coupling or phonons, as the bare bands' conductivity masses, averaged over each edge's carriers at 300 K", "program": "The DFT code and BoltzTraP2 26.3.1", "known_error": "In our tests against HSE06 with spin–orbit coupling, r²SCAN's mean masses were 8% off for the electrons of 12 semiconductors and 13% off for the holes of nine, which were mostly too light."}, "notes": ["A carrier's mass is the harmonic mean over directions.", "The distance to the next band is the least at one k-point, among the states within 0.1 eV of the edge.", "Coordinates of k are in the reciprocal axes of the conventional cell.", "The remaining notes are on the crystal's structure and ground state.", "The gap in r²SCAN is typically 20 to 30% too narrow, by our tests."], "values": {"electron_mass_mₑ": 0.43, "electron_masses_by_direction_mₑ": {"at 8° from [101]": 0.41, "along b": 0.42, "at 6° from [10−1]": 0.46}, "electron_density_of_states_mass_mₑ": 0.42, "effective_density_of_conduction_states_at_300_K_per_cm3": 6.8e+18, "conduction_bottom_at": "Γ", "distance_to_the_next_conduction_band_eV": 2.4, "hole_mass_mₑ": 2.7, "hole_masses_by_direction_mₑ": {"at 17° from the normal to the ab plane": 1.9, "along b": 2.5, "at 17° from a": 4.9}, "hole_density_of_states_mass_mₑ": 5.4, "effective_density_of_valence_states_at_300_K_per_cm3": 3.1e+20, "valence_top_at": "zone-boundary point k = (0, 1, 0)", "distance_to_the_next_valence_band_eV": 0.04}, "structure": {"cell": {"a": 5.481, "b": 9.543, "c": 5.304, "beta": 109.8}, "sites": [["Li", "2a", 0, 0, 0], ["Li", "2a", 0, 0.3055, 0], ["Li", "2a", 0, 0.6429, 0], ["Li", "2b", 0, 0.1548, 0.5], ["Tl", "2b", 0, 0.8228, 0.5], ["Bi", "2b", 0, 0.4894, 0.5], ["O", "4c", 0.238, 0.4951, 0.2626], ["O", "4c", 0.2335, 0.3332, 0.7471], ["O", "4c", 0.2388, 0.6464, 0.7502]], "relaxed_in": "r²SCAN", "starting_structure": "a calculated one from the Open Quantum Materials Database"}, "ground_state": {"method": "r²SCAN", "program": "dft", "energy_above_hull_meV_per_atom": 19, "magnetic_order": "none"}, "run_times": {"this_property": ["r²SCAN single point with band energies, 5 runs (12 atoms, 80 k-points): from 4 s (bands at 130 k-points) to 20 s (bands at 320 k-points) on 16 vCPUs, summing to 66 s.", "r²SCAN single point with band energies (12 atoms, 80 k-points, bands at 1 k-point): 12 s on 4 vCPUs (Intel Xeon).", "BoltzTraP2, band interpolation and Boltzmann transport (12 atoms, 5 bands, 644 irreducible k-points): 13 s on 4 vCPUs (AMD EPYC).", "Together these used 19 vCPU-minutes."]}}